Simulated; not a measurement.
{"formula": "C28H32CdO9", "space_group": "C2", "property": "orbital make-up of the electronic states", "method": {"name": "r²SCAN+rVV10, with Löwdin's projections of the states", "program": "our DFT code", "known_error": "In our tests on 61 crystals, our DFT code and VASP agreed within 0.05 eV on a centre and 1 point on a share nine times in ten, but another choice of orbitals often changes a share by 10 to 60% of itself, and typically moves a centre by 0.1 eV, or by 0.3 for an early metal's d and 0.7 for a metal's p."}, "notes": ["Our DFT code projects the states on free atoms' orbitals, made orthogonal by Löwdin's method, and our own script averages over energy, so counts and shares are approximate.", "A shell's centre is the mean energy of the middle 80% of its filled states, over all its element's atoms, and its marks are the means around their 10% and 90% points. Its count includes its share of the bonds, so a formally empty shell has one too.", "In our tests against measurement (in arXiv:1505.05245 and arXiv:2007.11150), r²SCAN put the d states of Zn and Cd 1.6 to 3.2 eV too high.", "Energies are from the valence-band top, and states are counted down to −12 eV, or −17 for Cd 4d. A shell may have gaps between its marks, so its centre is a mean and needn't be a level. Weight in a distant band can pull a mark far out, and the centre too.", "The shares of the highest filled and the lowest empty state are means over any states that are degenerate with them. Those within 0.3 eV can differ, since a flatter band nearby can outweigh that state.", "The rest of the states lies in shells that aren't named, such as most elements' outer s, or in no orbital, as between the atoms. Most metals' empty p shells aren't projected on, so their neighbours' counts and shares take in part of that weight.", "The remaining notes are on the crystal's structure and ground state.", "In a crystal of molecules, the gap in r²SCAN+rVV10 was typically 35 to 45% narrower than by G₀W₀ in our tests."], "caution": "Some of these results are doubtful; see the notes after them.", "structure": {"cell": {"a": 29.626, "b": 5.624, "c": 7.594, "beta": 94.71}, "sites": [["Cd", "2a", 0, -0.023, 0], ["H", "4c", 0.0195, 0.9108, 0.4385], ["H", "4c", 0.0316, 0.7087, 0.7273], ["H", "4c", 0.0401, 0.3502, 0.5498], ["H", "4c", 0.0473, 0.5716, 0.9084], ["H", "4c", 0.064, 0.6048, 0.3067], ["H", "4c", 0.0926, 0.4905, 0.6121], ["H", "4c", 0.0909, 0.1863, 0.5519], ["H", "4c", 0.1066, 0.1409, 0.8703], ["H", "4c", 0.1155, 0.7945, 0.1545], ["H", "4c", 0.152, 0.3176, 0.8009], ["H", "4c", 0.1538, 0.1354, 0.4112], ["H", "4c", 0.1591, 0.1561, 0.0021], ["H", "4c", 0.1867, 0.5895, 0.6246], ["H", "4c", 0.1949, 0.8617, 0.0909], ["H", "4c", 0.2263, 0.2449, 0.8851], ["H", "4c", 0.2336, 0.0032, 0.423], ["C", "4c", 0.056, 0.2622, 0.2016], ["C", "4c", 0.0757, 0.3599, 0.5231], ["C", "4c", 0.0804, 0.4323, 0.3323], ["C", "4c", 0.1292, 0.4609, 0.2892], ["C", "4c", 0.1414, 0.6646, 0.1953], ["C", "4c", 0.1431, 0.1535, 0.8672], ["C", "4c", 0.1621, 0.2949, 0.3398], ["C", "4c", 0.1854, 0.7024, 0.1585], ["C", "4c", 0.2015, 0.9228, 0.7568], ["C", "4c", 0.2134, 0.7112, 0.6711], ["C", "4c", 0.2076, 0.3289, 0.3025], ["C", "4c", 0.2198, 0.5385, 0.2122], ["C", "4c", 0.2344, 0.0827, 0.8174], ["C", "4c", 0.2424, 0.1652, 0.3566], ["O", "2b", 0, 0.8042, 0.5], ["O", "4c", 0.0416, 0.0646, 0.2564], ["O", "4c", 0.0497, 0.3176, 0.0405], ["O", "4c", 0.0424, 0.7277, 0.8515], ["O", "4c", 0.1565, 0.9495, 0.7731]], "relaxed_in": "r²SCAN+rVV10", "starting_structure": "a measured one from the Crystallography Open Database"}, "values": {"filled_shells": {"Cd 4d": {"electrons_per_atom": 10.0, "centre_eV": -7.59, "lower_mark_eV": -8.3, "upper_mark_eV": -5.6}, "H 1s": {"electrons_per_atom": 0.6, "centre_eV": -6.0, "lower_mark_eV": -10.2, "upper_mark_eV": -3.1}, "C 2p": {"electrons_per_atom": 2.8, "centre_eV": -5.07, "lower_mark_eV": -9.3, "upper_mark_eV": -1.4}, "O 2p": {"electrons_per_atom": 4.7, "centre_eV": -4.77, "lower_mark_eV": -8.8, "upper_mark_eV": -2.0}}, "shares_within_0.3_eV_of_the_valence_band_top_percent": {"C 2p": 83, "O 2p": 14, "H 1s": 2, "the rest": 1}, "shares_within_0.3_eV_of_the_conduction_band_bottom_percent": {"C 2p": 93, "O 2p": 1, "H 1s": 1, "the rest": 5}, "shares_of_the_highest_filled_state_percent": {"C 2p": 85, "O 2p": 12, "H 1s": 2, "the rest": 1}, "shares_of_the_lowest_empty_state_percent": {"C 2p": 93, "O 2p": 1, "H 1s": 1, "the rest": 5}}, "ground_state": {"method": "r²SCAN+rVV10", "program": "our DFT code", "energy_above_hull_meV_per_atom": 137, "magnetic_order": "none"}, "notes_on_the_results": {"notes": ["What a shell has below the lowest energy that is counted, as in the 2s bands of N, O and F, is left out, so its count can be short. That limit may run through a band here, so the marks and centres of H 1s may depend on it.", "The remaining notes are on the crystal's structure and ground state.", "The crystal's relaxation moved far from the starting structure.", "Its volume ends 7% smaller and its cell's c ends 7% shorter than in the measured structure from which it began. The calculation leaves out thermal and zero-point expansion."]}, "run_times": {"this_property": ["Our DFT code, r²SCAN+rVV10 single point with density of states (70 atoms, 100 k-points, 800-point k-mesh for the density of states): 9.7 min on 16 vCPUs (Intel Xeon)."]}}